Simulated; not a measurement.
{"formula": "Pd2Pt2Au3", "space_group": "C2/m", "property": "Bader charges", "method": {"name": "r²SCAN, with Bader's analysis of the density", "program": "our DFT code", "known_error": "In our tests on over 100 crystals, our DFT code's and VASP's mean charges of an element differed by 0.01 e in the median, and by about 0.3 e at most, in perchlorates, where our DFT code's match a calculation with all the electrons."}, "notes": ["A Bader charge is not an oxidation state: in a salt it's usually smaller, and in an alloy it also counts how the atoms share the space.", "Our own script averages the atoms' charges, and gives any maximum of the density on a bond between two like atoms of a non-metal or metalloid to those atoms.", "Electrons between the atoms, as in an electride, count as an atom's unless the density has a maximum there.", "The values leave out spin–orbit coupling."], "values": {"mean_charges_e": {"Pd": 0.12, "Pt": -0.1, "Au": -0.02}, "mean_basin_volumes_Å3": {"Pd": 14.5, "Pt": 16.7, "Au": 16.7}}, "structure": {"cell": {"a": 8.874, "b": 3.971, "c": 6.472, "beta": 99.28}, "sites": [["Pd", "4i", 0.4299, 0, 0.2931], ["Pt", "4i", 0.1429, 0, 0.4341], ["Au", "2a", 0, 0, 0], ["Au", "4i", 0.2861, 0, 0.8533]], "relaxed_in": "r²SCAN", "starting_structure": "a calculated one from the Alexandria database"}, "ground_state": {"method": "r²SCAN", "program": "our DFT code", "energy_above_hull_meV_per_atom": 45, "magnetic_order": "none"}, "run_times": {"this_property": ["Our DFT code, r²SCAN single point with Bader charges (7 atoms, 784 k-points): 39 s on 4 vCPUs (AMD EPYC)."]}}